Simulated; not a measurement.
{"formula": "Cs6PaO6", "space_group": "R-3", "property": "electric field gradients and quadrupole couplings", "method": {"name": "r²SCAN+rVV10", "program": "dft", "known_error": "In our tests on 74 crystals, none a known magnet or with a U, 83 quadrupole couplings lay typically 10% from the measured ones, but small ones can be far off, and in four salts with nearly degenerate d orbitals Fe's Mössbauer splittings were mostly 1.6 to 3 times too large."}, "notes": ["The gradients are for atoms at rest. Vzz is the tensor's principal value of largest size. A coupling is the size of eQVzz/h, for the isotope's tabulated quadrupole moment Q (Stone, IAEA, INDC(NDS)-0833, 2021).", "Spin–orbit coupling is left out, which can move the gradients at and beside Pa. In our tests it moved some heavy elements' by next to nothing, and Bi's in Bi₂Se₃ by over half.", "The gradients are those of the magnetic state, whose order, uneven filling of the orbitals or slight distortion can give a site a gradient or an asymmetry that the structure's symmetry forbids. Where it makes a site's atoms differ, the largest is given. An NQR line leaves out the hyperfine field of that order, which would split it.", "The remaining notes are on the crystal's structure and ground state.", "Few compounds of Pa have been made, so a missing competing phase is likelier than usual.", "Without a U, r²SCAN+rVV10 can turn an insulating oxide or halide with moments into a metal.", "r²SCAN+rVV10 can give a metal moments that are too large, or that the real one lacks, and can choose the wrong order."], "caution": "Some of these results are doubtful; see the notes after them.", "values": {"sites": {"Cs": {"Vzz_1e21_V_per_m2": -18.0, "asymmetry": 0.71, "isotope": "133Cs", "quadrupole_coupling_size_MHz": 1.49, "highest_NQR_line_MHz": 0.302}, "Pa": {"Vzz_1e21_V_per_m2": null}, "O": {"Vzz_1e21_V_per_m2": 3.13, "asymmetry": 0.18, "Vzz_axis": "at 13° to its shortest bond (to Pa)", "isotope": "17O", "quadrupole_coupling_size_MHz": 1.94, "highest_NQR_line_MHz": 0.577}}}, "structure": {"cell": {"a": 10.711, "c": 9.649}, "sites": [["Cs", "18f", 0.0444, 0.2448, 0.6653], ["Pa", "3a", 0, 0, 0], ["O", "18f", 0.0305, 0.18, 0.1281]], "relaxed_in": "r²SCAN+rVV10", "starting_structure": "a guess, made by putting other elements into another crystal's structure, and relaxing or resizing it with learned potentials"}, "ground_state": {"method": "r²SCAN+rVV10", "program": "dft", "energy_above_hull_meV_per_atom": 0, "magnetic_order": "ferromagnetic", "kind_of_order_is_decided_in_this_method": false}, "notes_on_the_results": {"notes": ["In 10²¹ V/m², Vzz comes out as −36.9 (asymmetry 0.00) at Pa. That isn't given as a value, since the f shell may be partly filled, and this calculation can't be relied on for which of its orbitals are filled.", "By Löwdin's projections, O's p orbital along the axis of Vzz holds 1.53 electrons, and the two across it 1.63 each on average. These counts move charge from anions to cations, so they compare only between sites with like neighbours, and to about 0.03 electron. In our tests an imbalance of under 0.2 electron followed the gradient poorly.", "At Cs, a coarser mesh of k-points may change the gradient by up to a quarter, or by 0.04 × 10²¹ V/m² where it is small.", "The remaining notes are on the crystal's structure and ground state.", "The magnetic order is undecided, since a rougher run with opposed spins, which are slight within the atomic spheres, ended near or below parallel spins and wasn't followed up.", "The ground state's Fermi level lies about 0.2 eV below a gap of about 2.6 eV, with 1 hole between them for every 13 atoms."]}, "run_times": {"this_property": ["r²SCAN+rVV10 single point with electric field gradients, 2 runs (13 atoms, spin-polarised): 50 s (7×7×7 k-mesh) and 60 s (686 k-points) on 16 vCPUs.", "r²SCAN+rVV10 single point (13 atoms, 7×7×7 k-mesh, spin-polarised): 49 s on 16 vCPUs (Intel Xeon).", "Together these used 42 vCPU-minutes."]}}